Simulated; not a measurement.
{"formula": "Ca2Mg5Si8O22(OH)2", "space_group": "C2/m", "property": "refractive index and optical absorption", "method": {"name": "r²SCAN by independent particles, moved to HSE06's gap, without excitons, local fields, phonons or spin–orbit coupling", "program": "dft", "known_error": "In our tests on 54 crystals with direct gaps over 1.2 eV, it missed the refractive index measured below the gap by 3% on average, while Abbe numbers were about a quarter too high, and absorption near the edge was often only half the measured."}, "notes": ["The onsets share the error of HSE06's gap. In our tests on 19 crystals other than halides to which it gave over 6 eV, HSE06 missed the measured gap, mostly an edge of absorption, by 0.65 eV on average, and was usually too narrow.", "The remaining notes are on the crystal's structure and ground state.", "The gap in r²SCAN is typically 20 to 30% too narrow, by our tests."], "structure": {"cell": {"a": 9.849, "b": 18.033, "c": 5.28, "beta": 104.69}, "sites": [["Ca", "4g", 0, 0.2779, 0], ["Mg", "2c", 0, 0, 0.5], ["Mg", "4g", 0, 0.0878, 0], ["Mg", "4h", 0, 0.1764, 0.5], ["H", "4i", 0.2108, 0, 0.2658], ["Si", "8j", 0.212, 0.3285, 0.6962], ["Si", "8j", 0.2203, 0.4158, 0.2039], ["O", "4i", 0.1101, 0, 0.2154], ["O", "4i", 0.3368, 0, 0.7901], ["O", "8j", 0.1114, 0.0861, 0.7175], ["O", "8j", 0.1184, 0.1715, 0.2239], ["O", "8j", 0.1345, 0.2517, 0.7083], ["O", "8j", 0.154, 0.3653, 0.4004], ["O", "8j", 0.1566, 0.3815, 0.9109]], "relaxed_in": "r²SCAN", "starting_structure": "a measured one from the Crystallography Open Database"}, "values": {"refractive_index_at_long_wavelengths": 1.6, "electronic_permittivity": 2.56, "refractive_index_at_589_nm": 1.61, "refractive_index_at_589_nm_by_polarisation": {"at 38° from c": 1.6, "along b": 1.61, "at 23° from a": 1.62}, "birefringence_at_long_wavelengths": 0.016, "birefringence_at_589_nm": 0.017, "abbe_number": 80, "onset_of_direct_absorption_at_1_per_μm_eV": 7.18, "onset_above_band_gap_eV": 0.31, "onset_of_direct_absorption_at_10_per_μm_eV": 8.5, "direct_absorption_at_589_nm_per_μm": 0, "efficiency_of_an_ideal_solar_cell_0.5_μm_thick_by_direct_absorption_percent": 0.0}, "measured": ["Measured: refractive index 1.622 (tremolite, at 589 nm, single value for birefringent mineral).", "Measured: refractive index 1.622 (tremolite, single crystal, at 589 nm, mean of principal indices).", "Measured: refractive index 1.616 (tremolite, single crystal, at 589 nm, single listed index).", "Measured: refractive index 1.61 (tremolite, at 589 nm, mean index).", "Measured: size of the birefringence 0.0265 (tremolite, single crystal)."], "ground_state": {"method": "r²SCAN", "program": "dft", "energy_above_hull_meV_per_atom": 0, "magnetic_order": "none"}, "notes_on_the_results": {"notes": ["Every transition is moved up by 1.08 eV, which makes the least direct gap 6.87 eV, as in HSE06. That is also its band gap, to within 0.02 eV.", "The transition across r²SCAN's least direct gap, at Γ, is weak: its Kane energy 2|p|²/m is 0.56 eV, as a mean over polarisations. The first transition at that point whose mean Kane energy is 1 eV or more lies 0.63 eV higher.", "Direct absorption that is under 1 per μm, but can still matter in a thick piece, begins at the least direct gap of 6.87 eV.", "Some polarisation reaches 1 per μm at 6.95 eV, and at 7.49 eV all of them do, a spread of 0.54 eV. The first polarisation lies at 31° from c and the last along b, 90° apart.", "Up to 14 eV, the mean ε₂, smoothed, has peaks of 2.6 at 10.9 eV and 3.0 at 12.5 eV."]}, "run_times": {"this_property": ["HSE06 single point with band energies (41 atoms, 12 k-points, bands at 4 k-points): 31 s on 16 vCPUs (AMD EPYC).", "r²SCAN single point with independent-particle optics, 2 runs (41 atoms, 45 k-points): 23 s (1 k-point for the optics, 85 empty bands) and 7.7 min (122 empty bands) on 16 vCPUs (AMD EPYC).", "Together these used 2.3 vCPU-hours."]}}